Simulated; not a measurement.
{"material": "amorphous Si₈₃Zn₁₇ oxide", "family": "silicate glasses and oxynitrides", "design": {"base": "Si", "second": "Zn", "second_percent": 17, "third": null, "third_percent": 0, "fourth": null, "fourth_percent": 0, "nitrogen": 0}, "nominal_atomic_percent": {"O": 64.66, "Si": 29.33, "Zn": 6.01}, "method": "The learned potential PET-MAD-S 1.6 cooled 6 melts of about 99 atoms (starting temperature 4100 to 4400 K) at 91 to 98 K/ps, with its pressure corrected to DFT's, to 45% of their starting temperature, and then to 300 K in a few ps. r²SCAN+rVV10 then relaxed each glass's atoms and volume at 0 K. Springs kept the hot anions from pairing. So fast a quench leaves more disorder than a real glass has, and the composition may really crystallise or unmix. VASP then calculated the cells in r²SCAN+rVV10 at one k-point, without spin. A learned potential proposes how the ions follow a strain or a field, and directions in which it slides are pinned. That can leave one cell's modulus a fifth too high. The moduli are Voigt's averages, an upper bound. Neighbours are counted within 1.32 times the cation's usual distance to its three nearest anions, and their means are over the cations. The mean bond length averages each kind of bond's median. The formation energy is from the elements' crystals and molecules, with no correction. The electrons' responses are plain r²SCAN's. The spectrum is of independent electrons on a finer mesh, with the empty bands raised by HSE06's shift. Tauc's line is fitted where α is 30,000 to 200,000 per cm, and no gap is given where it ends well below the cells' lowest transitions. The index is at 633 nm, from ε∞ in a finite field, with that spectrum's dispersion.", "check_against_measurements": {"summary": "Against measurements on dense films and bulk glasses of oxides and oxynitrides, this method's mean error, and its root-mean-square error in a change, were: density 1% low and 5% (45 cases); Young's modulus 18% low and 21% (29 cases); index 1% high and 3% (34 cases); dielectric constant κ 3% low and 37% (76 cases); Tauc gap 13% low and 23% (31 cases, and 1 with no value). Over amorphous materials of all sorts, they were 1% high and 2% for 50 bond lengths, and 1% high and 13% for 53 coordination numbers. No formation energy or thermal conductivity was compared.", "properties": {"density": {"bar": "met", "least_change_taken_as_resolved": "12%"}, "Young's modulus": {"bar": "missed, with an error in a change of 21% (23% among films), against a bar of 11% and 64% for predicting no change", "least_change_taken_as_resolved": "26%"}, "refractive index": {"bar": "missed, with an error in a change of 4.1% among films, against a bar of 3.5% and 19% for predicting no change", "least_change_taken_as_resolved": "7%"}, "dielectric constant κ": {"bar": "missed, with an error in a change of 37% (45% among films), against a bar of 15% and 90% for predicting no change", "least_change_taken_as_resolved": "45%"}, "Tauc gap": {"bar": "missed, with an error in a change of 23%, against a bar of 9% and 39% for predicting no change", "least_change_taken_as_resolved": "26%"}, "mean bond length": {"bar": "missed, with an error in a change of 2.7% among films, against a bar of 2% and 22% for predicting no change", "least_change_taken_as_resolved": "4%"}, "mean coordination number": {"bar": "missed, with an error in a change of 13% (15% among films), against a bar of 10% and 69% for predicting no change", "least_change_taken_as_resolved": "17%"}}}, "density_g_per_cm3": {"mean": 2.533, "standard_error": 0.06, "cells": 6}, "youngs_modulus_gpa": {"mean": 62.283, "standard_error": 4.847, "cells": 6}, "refractive_index": {"mean": 1.502, "standard_error": 0.018, "cells": 4}, "static_dielectric_constant": {"mean": 4.983, "standard_error": 0.44, "cells": 4}, "tauc_gap_ev": {"mean": 5.384, "standard_error": 0.099, "cells": 4}, "mean_coordination": {"mean": 3.976, "standard_error": 0.025, "cells": 6}, "mean_bond_length_angstrom": {"mean": 1.682, "standard_error": 0.003, "cells": 6}, "formation_energy_ev_per_atom": {"mean": -2.775, "standard_error": 0.003, "cells": 6}, "neighbours": {"O": {"Si": {"number": 1.815, "median_distance_angstrom": 1.623}, "Zn": {"number": 0.359, "median_distance_angstrom": 1.982}}, "Si": {"O": {"number": 4.006, "median_distance_angstrom": 1.623}}, "Zn": {"O": {"number": 3.833, "median_distance_angstrom": 1.982}}}, "spectrum": {"note": "Near and below the gap it includes the defect states that so fast a quench leaves.", "photon_energy_ev": [4.4, 4.9, 5.4, 5.9, 6.4, 6.9, 7.4, 7.9, 8.4], "epsilon_2": [0.0, 0.0, 0.014, 0.03, 0.095, 0.146, 0.26, 0.343, 0.415]}, "notes_on_the_results": {"remarks": ["HSE06's highest filled and lowest empty levels at Γ, which may be a defect's, lie 5.57, 5.29, 5.19, 5.19 eV apart in the cells. It puts the six levels on each side of the gap 1.29 eV further apart, on average, than r²SCAN does.", "Tauc's line is fitted to the cells' mean r²SCAN spectrum of independent electrons, raised by that much, where α is 30,000 to 200,000 cm⁻¹. α first reaches 10,000 cm⁻¹ at 6.10 eV and 100,000 cm⁻¹ at 8.40 eV.", "The cells' own indices are 1.550, 1.469, 1.504, 1.484, and those cells' mean density is 2.526 g/cm³."]}, "run_times": ["melt and quench on the learned potential PET-MAD-S 1.6, 6 runs (99 atoms): 3,262 to 10,519 s each on 4 vCPUs (AMD EPYC, Intel Xeon).", "r²SCAN+rVV10 relaxation in VASP, 6 runs (99 atoms): 401 to 2,779 s each on 16 vCPUs (AMD EPYC, Intel Xeon).", "r²SCAN response to a field in VASP, 4 runs (99 atoms): 768 to 1,170 s each on 16 vCPUs (Intel Xeon).", "r²SCAN response to a field in VASP (again, by damped steps, as the Born charges had missed their sum rule), 2 runs (99 atoms): 854 to 1,179 s each on 16 vCPUs (AMD EPYC).", "r²SCAN+rVV10 force constants in VASP, 4 runs (99 atoms): 790 to 1,232 s each on 16 vCPUs (AMD EPYC, Intel Xeon).", "r²SCAN+rVV10 elastic constants in VASP, 6 runs (99 atoms): 1,498 to 4,752 s each on 16 vCPUs (AMD EPYC, Intel Xeon).", "HSE06 levels in VASP, 4 runs (99 atoms): 138 to 166 s each on 16 vCPUs (AMD EPYC, Intel Xeon).", "r²SCAN optical spectrum in VASP, 4 runs (99 atoms): 443 to 949 s each on 16 vCPUs (AMD EPYC, Intel Xeon)."]}